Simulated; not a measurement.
{"formula": "PdZrF6", "space_group": "P-31c", "property": "magnetic ground state among collinear orders", "method": {"name": "r²SCAN", "program": "dft", "known_error": "On insulators without a U in our tests, it told rightly whether a magnet has a net moment or is an antiferromagnet in 124 of 135, missed measured ordered moments by 0.4 μB on average, and gave an order to 9 of 22 that really have none. Its competing phases and elements may have used any of our builds. Put on one zero, their energies agreed within 0.13 meV per atom in nine of ten, but about one magnetic run in fifty ended in another state."}, "notes": ["The moments are spins alone, and a site's is that within a sphere whose radius is about 0.4 of its atom's shortest bond.", "The nearest spins form triangles, whose three spins can't all be opposed. So a non-collinear order, which this search leaves out, may be lower."], "caution": "Some of these results are doubtful; see the notes after them.", "structure": {"cell": {"a": 5.169, "c": 10.053}, "sites": [["Pd", "2c", "1/3", "2/3", 0.25], ["Zr", "2b", 0, 0, 0], ["F", "12i", 0.0135, 0.3226, 0.1181]], "relaxed_in": "r²SCAN", "starting_structure": "a calculated one from the Alexandria database"}, "values": {"magnetic_order": "antiferromagnetic", "kind_of_order_is_decided_in_this_method": true, "net_moment_μB_per_formula_unit": 0.0, "site_moments_μB": {"Pd": [1.46, -1.46], "F": [0.06, -0.06]}, "list_of_orders": [{"order": "the ground state's order (spins opposed in 2/3 of the Pd–Pd pairs at 5.17 Å and 1/3 at 5.85 Å)", "energy_meV_per_magnetic_atom": -5.8}, {"order": "spins opposed in none of the Pd–Pd pairs at 5.17 Å and all at 5.85 Å", "energy_meV_per_magnetic_atom": -5.2}, {"order": "spins opposed in 2/3 of the Pd–Pd pairs at 5.17 Å and half at 5.85 Å", "energy_meV_per_magnetic_atom": -3.4}, {"order": "spins opposed in none of the Pd–Pd pairs at 5.17 Å and half at 5.85 Å", "energy_meV_per_magnetic_atom": -2.6}, {"order": "parallel spins", "energy_meV_per_magnetic_atom": 0}]}, "ground_state": {"method": "r²SCAN", "program": "dft", "energy_above_hull_meV_per_atom": 47}, "notes_on_the_results": {"notes": ["By their coarse meshes of k-points, the list's energies can be several meV off.", "Another structure of this formula, one from the Materials Project in space group R-3, lies 7 meV per atom below the crystal.", "Spins are opposed in 2/3 of the Pd–Pd pairs at 5.17 Å and in 1/3 at 5.85 Å. The spins form (100) layers 1.5 to 3.0 Å apart, two up and two down.", "This is the lowest state found from seven collinear starts. The list's distances and energies, per Pd, are from rougher runs with fewer k-points, on the structure relaxed from parallel spins. With the full k-points, and relaxed only where that promised a gain, this state lies 5.8 meV per Pd below parallel spins. Relaxing this order promised next to no gain, so its structure is the one to which the parallel start relaxed. The list leaves out further states, from −0.9 up.", "Without a U, the gap in r²SCAN of a compound with moments on an open d shell can be several times too narrow."]}}